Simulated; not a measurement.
{"formula": "Ag2HgCl2F2", "space_group": "C2/m", "property": "refractive index and optical absorption", "method": {"name": "r²SCAN by independent particles, moved to HSE06's gap, without excitons, local fields, phonons or spin–orbit coupling", "program": "dft", "known_error": "In our tests on 54 crystals with direct gaps over 1.2 eV, it missed the refractive index measured below the gap by 3% on average, while Abbe numbers were about a quarter too high, and absorption near the edge was often only half the measured."}, "notes": ["The onsets share the error of HSE06's gap. In our tests on 80 compounds of Cu or Ag, HSE06 missed the measured gap by 0.35 eV on average, and was usually too narrow.", "The remaining notes are on the crystal's structure and ground state.", "r²SCAN puts Cu's and Ag's filled d levels too high, so such a compound's gap is typically 1 to 2 eV too narrow, and can close."], "caution": "Some of these results are doubtful; see the notes after them.", "structure": {"cell": {"a": 12.819, "b": 3.854, "c": 6.232, "beta": 114.61}, "sites": [["Ag", "4i", 0.2215, 0, 0.725], ["Hg", "2a", 0, 0, 0], ["Cl", "4i", 0.4024, 0, 0.1765], ["F", "4i", 0.1655, 0, 0.3119]], "relaxed_in": "r²SCAN", "starting_structure": "a calculated one from the Alexandria database"}, "values": {"refractive_index_at_long_wavelengths": 2.01, "electronic_permittivity": 4.04, "refractive_index_at_589_nm": 2.13, "refractive_index_at_589_nm_by_polarisation": {"at 47° from c": 1.94, "at 22° from a": 2.2, "along b": 2.23}, "birefringence_at_long_wavelengths": 0.198, "birefringence_at_589_nm": 0.282, "abbe_number": null, "onset_of_direct_absorption_at_1_per_μm_eV": 2.53, "onset_above_band_gap_eV": 0.44, "onset_of_direct_absorption_at_10_per_μm_eV": 3.54, "direct_absorption_at_589_nm_per_μm": 0, "efficiency_of_an_ideal_solar_cell_0.5_μm_thick_by_direct_absorption_percent": 10.3}, "ground_state": {"method": "r²SCAN", "program": "dft", "energy_above_hull_meV_per_atom": 50, "magnetic_order": "none"}, "notes_on_the_results": {"notes": ["Every transition is moved up by 1.08 eV, which makes the least direct gap 2.13 eV, as in HSE06. The band gap in HSE06 is 2.09 eV, and without phonons nothing is absorbed between the two.", "The transition across r²SCAN's least direct gap, at Γ, is forbidden or nearly so: its Kane energy 2|p|²/m is under 0.01 eV. The first transition at that point whose mean Kane energy is 1 eV or more lies 2.62 eV higher.", "Direct absorption that is under 1 per μm, but can still matter in a thick piece, begins at the least direct gap of 2.13 eV.", "Some polarisation reaches 1 per μm at 2.51 eV, and at 2.96 eV all of them do, a spread of 0.45 eV. The first polarisation lies along b and the last at 47° from c, 90° apart.", "Up to 9 eV, the mean ε₂, smoothed by 0.1 eV, has peaks of 4.1 at 4.1 eV and 3.7 at 8.3 eV.", "The mean index rises by 0.1578 from 656 to 486 nm, for an Abbe number of 7.2, which doesn't count, since the crystal absorbs at or near those wavelengths.", "Sunlight (AM1.5G) offers 12.7 mA/cm² above the band gap of 2.09 eV, of which a film 500 nm thick on a mirror, with no reflection at its front, absorbs 6.3. With only the radiative loss of a perfect absorber with that gap, a film's efficiency would be 10.3%. That is as uncertain as the absorption near the edge.", "The shift exceeds the gap that it corrects, so the strength of the absorption near the edge is uncertain. If p, d or f levels of Hg form a band edge, spin–orbit coupling mixes them, which can brighten a weak or forbidden transition, though not one that parity forbids, and can shrink the spread between polarisations."]}, "run_times": {"this_property": ["HSE06 single point with band energies (7 atoms, 135 k-points, bands at 6 k-points): 35 s on 16 vCPUs (Intel Xeon).", "r²SCAN single point with independent-particle optics (7 atoms, 135 k-points, 71 bands, k·p interpolation between the k-points): 70 s on 4 vCPUs (Intel Xeon).", "r²SCAN single point with independent-particle optics (7 atoms, 135 k-points, 1 k-point for the optics, 11 empty bands): 27 s on 4 vCPUs (Intel Xeon).", "Together these used 16 vCPU-minutes."]}}